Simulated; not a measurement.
{"formula": "SrAg4Bi2", "space_group": "R-3m", "property": "band gap", "method": {"name": "HSE06, without phonons or spin–orbit coupling, but for the values that name the coupling", "program": "dft", "known_error": "In our tests HSE06 closed several narrow gaps, of up to 0.3 eV, and an optical one of 0.75 eV. A zero can also be false where the real crystal has a lower symmetry."}, "values": {"band_gap_eV": 0.0, "band_gap_with_spin_orbit_eV": 0.0}, "structure": {"cell": {"a": 4.836, "c": 25.594}, "sites": [["Sr", "3a", 0, 0, 0], ["Ag", "6c", 0, 0, 0.1425], ["Ag", "6c", 0, 0, 0.4417], ["Bi", "6c", 0, 0, 0.2568]], "relaxed_in": "r²SCAN", "starting_structure": "a guess, made by putting other elements into another crystal's structure, and relaxing or resizing it with learned potentials"}, "ground_state": {"method": "r²SCAN", "program": "dft", "energy_above_hull_meV_per_atom": 61, "band_gap_eV": 0.0, "band_gap_with_spin_orbit_eV": 0.0, "magnetic_order": "none"}, "notes_on_the_results": {"notes": ["When HSE06 is made self-consistent with spin–orbit coupling, there is still no gap."]}, "run_times": {"this_property": ["HSE06 single point with band energies (7 atoms, 108 k-points, bands at 3 k-points): 24 s on 16 vCPUs (AMD EPYC).", "r²SCAN+SOC single point with band energies (7 atoms, 196 k-points, with a search for the band edges over many further k-points): 13 s on 16 vCPUs (AMD EPYC).", "HSE06+SOC single point with band energies (7 atoms, 108 k-points, bands at 2 k-points): 2.8 min on 32 vCPUs (AMD EPYC).", "Together these used 98 vCPU-minutes."]}}